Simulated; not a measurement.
{"formula": "PbPtPuO6", "space_group": "P-31c", "property": "spin–orbit splittings at the band edges", "method": {"name": "r²SCAN with spin–orbit coupling", "program": "dft", "known_error": "In our tests on 11 semiconductors with no atom heavier than tellurium, r²SCAN's split-off energies were typically 5% under the measured ones (in Carrier and Wei, arXiv:cond-mat/0403409), while its gaps are usually too narrow, and its spin splittings have had only one test against measurement (Sakano et al., arXiv:1205.3005)."}, "notes": ["The bands, and so the gap, were made self-consistent with spin–orbit coupling, with no atom moved.", "The crystal has an inversion, which with time reversal keeps every level twofold, so no band's spins are split.", "The remaining notes are on the crystal's structure and ground state.", "Where empty 5f levels set the gap, that in r²SCAN can be far narrower than a hybrid functional's, and we haven't tested it against measurement."], "values": {"r²SCAN_gap_without_the_coupling_eV": 1.1, "r²SCAN_gap_with_the_coupling_eV": 1.01, "valence_top_at": "M", "conduction_bottom_at": "M", "valence_spin_splitting_meV": 0, "valence_spin_splitting_coefficient_α_eV_Å": 0, "conduction_spin_splitting_meV": 0, "conduction_spin_splitting_coefficient_α_eV_Å": 0}, "structure": {"cell": {"a": 5.29, "c": 11.11}, "sites": [["Pb", "2b", 0, 0, 0], ["Pt", "2c", "1/3", "2/3", 0.25], ["Pu", "2d", "2/3", "1/3", 0.25], ["O", "12i", 0.0067, 0.362, 0.1482]], "relaxed_in": "r²SCAN", "starting_structure": "a calculated one from the Alexandria database"}, "ground_state": {"method": "r²SCAN", "program": "dft", "energy_above_hull_meV_per_atom": 182, "magnetic_order": "none"}, "notes_on_the_results": {"notes": ["Without the coupling, neither edge is a threefold level that lies clear of the other bands, so no split-off energy is given."]}, "run_times": {"this_property": ["r²SCAN+SOC single point with band energies (18 atoms, 48 k-points, with a search for the band edges over many further k-points): 1.7 min on 16 vCPUs (AMD EPYC)."]}}